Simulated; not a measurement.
{"formula": "Ba5Nb4O15", "space_group": "P-3m1", "property": "the gap and the moments in a hybrid functional", "method": {"name": "a hybrid functional, starting from the crystal as relaxed in r²SCAN", "program": "dft", "settings": {"hybrid": "B3LYP"}, "run_in": "B3LYP", "as_run": ["The DFT code calculated the crystal as relaxed in r²SCAN, with no atom moved, in B3LYP, which has 20% exact exchange at every range, with parameters fitted to molecules."], "in_general": "Bands and any moments are made self-consistent in the hybrid from the ground state's magnetic order, with atoms held and without spin–orbit coupling. The less a crystal screens, the more exact exchange it needs. In our tests against 125 nonmagnetic solids' measured gaps, HSE06 was mostly nearer where PBE0 gave under 5 eV, which averaged 0.5 too wide. PBE0 was nearer above. Beyond 6.5 eV both fell short. The DFT code gives the levels and the moments, and our own scripts find the band edges among them."}, "notes": ["The DFT code calculated the crystal as relaxed in r²SCAN, with no atom moved, in B3LYP, which has 20% exact exchange at every range, with parameters fitted to molecules."], "structure": {"cell": {"a": 5.811, "c": 11.821}, "sites": [["Ba", "1a", 0, 0, 0], ["Ba", "2d", "1/3", "2/3", 0.2083], ["Ba", "2d", "1/3", "2/3", 0.5708], ["Nb", "2c", 0, 0, 0.317], ["Nb", "2d", "1/3", "2/3", 0.8948], ["O", "3e", 0.5, 0, 0], ["O", "6i", 0.1634, 0.8366, 0.3871], ["O", "6i", 0.1696, 0.8304, 0.8082]], "relaxed_in": "r²SCAN", "starting_structure": "a measured one from the Crystallography Open Database"}, "values": {"band_gap_by_B3LYP_in_eV": 4.51}, "notes_on_the_results": {"notes": ["Band gap (B3LYP): 4.51 eV, indirect, from A to Γ. At their nearest, the two edges' k-points lie 0.27 Å⁻¹ apart. The least direct gap is 4.55 eV, at A. r²SCAN's own gap is 3.21 eV, and its least direct gap is 3.23 eV."]}, "run_times": {"this_calculation": ["B3LYP single point with band energies (24 atoms, 36 k-points, bands at 3 k-points): 2.2 min on 16 vCPUs (Intel Xeon)."]}}